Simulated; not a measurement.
{"formula": "Sr6Ag3Fe5O10Se4", "space_group": "C222", "property": "orbital make-up of the electronic states", "method": {"name": "r²SCAN, with Löwdin's projections of the states", "program": "our DFT code", "known_error": "In our tests on 61 crystals, our DFT code and VASP agreed within 0.05 eV on a centre and 1 point on a share nine times in ten, but another choice of orbitals often changes a share by 10 to 60% of itself, and typically moves a centre by 0.1 eV, or by 0.3 for an early metal's d and 0.7 for a metal's p."}, "notes": ["Our DFT code projects the states on free atoms' orbitals, made orthogonal by Löwdin's method, and our own script averages over energy, so counts and shares are approximate.", "A shell's centre is the mean energy of the middle 80% of its filled states, over all its element's atoms, and its marks are the means around their 10% and 90% points. Its count includes its share of the bonds, so a formally empty shell has one too.", "What a shell has below the lowest energy that is counted, as in the 2s bands of N, O and F, is left out, so its count can be short.", "Energies are from the Fermi level, and states are counted down to −12 eV. A shell may have gaps between its marks, so its centre is a mean and needn't be a level. Weight in a distant band can pull a mark far out, and the centre too.", "Densities of states are of both spins, and are converged to about 5%, except beside narrow peaks and in dips. Those at the Fermi level are averaged over about 0.1 eV, so beside a steep edge they take in its tail.", "The rest of the states lies in shells that aren't named, such as most elements' outer s, or in no orbital, as between the atoms. Most metals' empty p shells aren't projected on, so their neighbours' counts and shares take in part of that weight.", "The empty d shell of Sr is projected on for the shares, and not for the counts.", "The d shell of Sr is wide enough to take in part of the neighbours' states, so its weight at the Fermi level can be too high.", "These states are calculated without spin–orbit coupling, which would split Se 4p.", "The remaining notes are on the crystal's structure and ground state.", "Without a U, r²SCAN can turn an insulating oxide or halide with moments into a metal.", "r²SCAN can give a metal moments that are too large, or that the real one lacks, and can choose the wrong order."], "caution": "The crystal's structure or ground state is in some doubt; see the notes after the results.", "values": {"filled_shells": {"Ag 4d": {"electrons_per_atom": 9.8, "centre_eV": -5.21, "lower_mark_eV": -6.3, "upper_mark_eV": -3.3}, "Fe 3d": {"electrons_per_atom": 6.0, "centre_eV": -5.03, "lower_mark_eV": -7.4, "upper_mark_eV": -1.7}, "O 2p": {"electrons_per_atom": 5.2, "centre_eV": -4.7, "lower_mark_eV": -7.3, "upper_mark_eV": -2.9}, "Se 4p": {"electrons_per_atom": 5.1, "centre_eV": -3.85, "lower_mark_eV": -6.1, "upper_mark_eV": -1.8}}, "states_at_the_fermi_level_per_eV_per_atom": 0.31, "mean_states_per_eV_per_atom_in_ranges_from_the_fermi_level": {"−1.5 to 0 eV": 0.063, "−0.3 to 0 eV": 0.14, "0 to 0.3 eV": 0.94, "0 to 1.5 eV": 0.48}, "shares_at_the_fermi_level_percent": {"Fe 3d": 83, "O 2p": 9, "Se 4p": 2, "Sr 4d": 2, "Ag 4d": 1, "the rest": 3}, "states_at_the_fermi_level_per_eV_per_atom_of_its_element": {"Ag 4d": 0.024, "Sr 4d": 0.027, "Fe 3d": 1.44, "O 2p": 0.074, "Se 4p": 0.041}}, "structure": {"cell": {"a": 5.621, "b": 28.379, "c": 5.621}, "sites": [["Ag", "2a", 0, 0, 0], ["Ag", "2b", 0, 0.5, 0], ["Ag", "2c", 0.5, 0, 0.5], ["Sr", "4k", 0.25, 0.25, 0.7505], ["Sr", "8l", 0.2477, 0.3797, 0.7522], ["Fe", "2d", 0, 0, 0.5], ["Fe", "8l", 0.2492, 0.1843, 0.2507], ["O", "4g", 0, 0.1754, 0], ["O", "4g", 0, 0.3249, 0], ["O", "4h", 0, 0.1756, 0.5], ["O", "4h", 0, 0.3244, 0.5], ["O", "4k", 0.25, 0.25, 0.2484], ["Se", "8l", 0.2391, 0.0657, 0.261]], "relaxed_in": "r²SCAN", "starting_structure": "a calculated one from the Materials Project"}, "ground_state": {"method": "r²SCAN", "program": "our DFT code", "energy_above_hull_meV_per_atom": 72, "magnetic_order": "ferrimagnetic", "kind_of_order_is_decided_in_this_method": false}, "notes_on_the_results": {"notes": ["Within 1.5 eV of the Fermi level the density of states, per eV and atom and averaged over about 0.1 eV, is highest (1.21) at +0.30 eV. It stays above half of that from +0.03 to +0.42 eV. Unaveraged, it is under 0.002, as in a gap or a very light band, from about −1.23 to −0.47 eV.", "The remaining notes are on the crystal's structure and ground state.", "The magnetic order is undecided, since most of the net moment is that of Fe spins, alone or in chains or layers, on which the other spins' couplings largely cancel, and no order was obtained that differs only in that these alternate."]}, "run_times": {"this_property": ["Our DFT code, r²SCAN single point with density of states, 2 runs (28 atoms, 7×7×7 k-mesh, 12×12×12 k-mesh for the density of states, spin-polarised): 23 to 27 min each on 16 vCPUs (AMD EPYC).", "Of these, the runs added for the analysis of the shells (methods run: r²SCAN) used 7.1 vCPU-hours.", "Of these, the runs added for the analysis of the Fermi level (methods run: r²SCAN) used 6.1 vCPU-hours.", "A calculation may also rest on runs that weren't added for it."]}}